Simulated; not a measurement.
{"formula": "CaLaPt10Sb2", "space_group": "R-3", "property": "plasma frequency and Fermi velocity", "method": {"name": "r²SCAN", "program": "The DFT code and BoltzTraP2 26.3.1", "known_error": "In our tests on 28 metals, its plasma frequencies missed the measured ones by 13% in the median and were mostly too high, most of all in the magnets Fe and FeSn, at 1.7 and 2.6 times the measured."}, "notes": ["BoltzTraP2 interpolated the bands from 2864 irreducible k-points. The sums over the Fermi surface are at 300 K, without spin–orbit coupling. The plasma frequency is Drude's, unscreened. All electrons are taken to have one mean free path λ, which isn't calculated. Correlations that make electrons heavier are left out."], "values": {"plasma_frequency_eV": 2.5, "rms_fermi_velocity_1e5_m_per_s": 2.56, "resistivity_times_mean_free_path_1e-16_ohm_m2": 22.6, "lowest_plasma_frequency_eV": 2.31, "highest_plasma_frequency_eV": 2.86, "resistivity_times_mean_free_path_along_best_axis_1e-16_ohm_m2": 18.3, "resistivity_times_mean_free_path_along_worst_axis_1e-16_ohm_m2": 25.5}, "structure": {"cell": {"a": 5.377, "c": 31.173}, "sites": [["Ca", "3a", 0, 0, 0], ["La", "3b", 0, 0, 0.5], ["Pt", "6c", 0, 0, 0.1659], ["Pt", "6c", 0, 0, 0.3123], ["Pt", "18f", 0.0019, 0.4478, 0.5733], ["Sb", "6c", 0, 0, 0.3932]], "relaxed_in": "r²SCAN", "starting_structure": "a calculated one, made by putting other elements into a structure from the Materials Project or the Crystallography Open Database and relaxing it with the learned potential PET-OMat"}, "ground_state": {"method": "r²SCAN", "program": "dft", "energy_above_hull_meV_per_atom": 25, "magnetic_order": "none"}, "notes_on_the_results": {"notes": ["The plasma frequency is 2.31 eV in the ab plane and 2.86 along c, with a root mean square of 2.50. On their own k-mesh, these sums have 0.68 states per eV and atom at the Fermi level.", "The resistivity times λ is 25.5 × 10⁻¹⁶ Ω m² in the ab plane and 18.3 along c, with a harmonic mean of 22.6."]}, "run_times": {"this_property": ["r²SCAN single point with band energies, 13 runs (14 atoms, 242 k-points): from 19 s (bands at 148 k-points) to 94 s (bands at 716 k-points) on 16 vCPUs, summing to 9.3 min.", "BoltzTraP2, band interpolation and Boltzmann transport, 5 runs (14 atoms, 8 bands): from 4 s (444 irreducible k-points) to 45 s (2,864 irreducible k-points) on 4 vCPUs (Intel Xeon), summing to 65 s.", "Together these used 2.6 vCPU-hours."]}}